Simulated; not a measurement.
{"formula": "Sr2LaIrO6", "space_group": "P2_1/c", "property": "electric field gradients and quadrupole couplings", "method": {"name": "r²SCAN", "program": "dft", "known_error": "These runs use the DFT code's usual PAW data, as the ground state did."}, "notes": ["The gradients are for atoms at rest. Vzz is the tensor's principal value of largest size. A coupling is the size of eQVzz/h, for the isotope's tabulated quadrupole moment Q (Stone, IAEA, INDC(NDS)-0833, 2021). A site's number counts its element's sites in the structure's order.", "Spin–orbit coupling is left out, which can move the gradients at and beside Ir. In our tests it moved some heavy elements' by next to nothing, and Bi's in Bi₂Se₃ by over half.", "The gradients are those of the magnetic state, whose order, uneven filling of the orbitals or slight distortion can give a site a gradient or an asymmetry that the structure's symmetry forbids. Where it makes a site's atoms differ, the largest is given. An NQR line leaves out the hyperfine field of that order, which would split it.", "The gradient at Ir depends on how its open d shell is filled, which spin–orbit coupling, left out here, can change. In our tests on four salts of Fe with nearly degenerate d orbitals, the splittings were mostly 1.6 to 3 times too large.", "The remaining notes are on the crystal's structure and ground state.", "Without a U, r²SCAN can turn an insulating oxide or halide with moments into a metal.", "The magnetic orders were compared without spin–orbit coupling, which is strong on Ir, and can change which is lowest.", "r²SCAN can give a metal moments that are too large, or that the real one lacks, and can choose the wrong order."], "caution": "Some of these results are doubtful; see the notes after them.", "values": {"sites": {"Sr": {"Vzz_1e21_V_per_m2": -4.68, "asymmetry": 0.19, "isotope": "87Sr", "quadrupole_coupling_size_MHz": 34.5, "highest_NQR_line_MHz": 5.74}, "La": {"Vzz_1e21_V_per_m2": 2.73, "asymmetry": 0.48, "isotope": "139La", "quadrupole_coupling_size_MHz": 13.6, "highest_NQR_line_MHz": 2.85}, "Ir": {"Vzz_1e21_V_per_m2": 23.2, "asymmetry": 0.6, "Vzz_axis": "at 45° to its shortest bond (to O)", "isotope": "191Ir", "quadrupole_coupling_size_MHz": 458, "highest_NQR_line_MHz": 242}, "O1": {"Vzz_1e21_V_per_m2": 7.1, "asymmetry": 0.2, "isotope": "17O", "quadrupole_coupling_size_MHz": 4.39, "highest_NQR_line_MHz": 1.31}, "O2": {"Vzz_1e21_V_per_m2": 6.68, "asymmetry": 0.36, "isotope": "17O", "quadrupole_coupling_size_MHz": 4.13, "highest_NQR_line_MHz": 1.21}, "O3": {"Vzz_1e21_V_per_m2": 7.34, "asymmetry": 0.18, "isotope": "17O", "quadrupole_coupling_size_MHz": 4.55, "highest_NQR_line_MHz": 1.35}}}, "structure": {"cell": {"a": 5.883, "b": 5.994, "c": 10.114, "beta": 124.29}, "sites": [["Sr", "4e", 0.2676, 0.0473, 0.7526], ["La", "2a", 0, 0, 0], ["Ir", "2d", 0.5, 0, 0.5], ["O", "4e", 0.1835, 0.0284, 0.2761], ["O", "4e", 0.279, 0.6878, 0.0463], ["O", "4e", 0.3702, 0.2296, 0.0528]], "relaxed_in": "r²SCAN", "starting_structure": "a calculated one from the Alexandria database"}, "ground_state": {"method": "r²SCAN", "program": "dft", "energy_above_hull_meV_per_atom": 34, "magnetic_order": "ferromagnetic"}, "notes_on_the_results": {"notes": ["By Löwdin's projections in the DFT code, Ir's d orbitals hold 6.73 electrons, and dxy + dx²−y² − (dxz + dyz)/2 − dz² is +0.31, with z along the axis of Vzz. These counts move charge from anions to cations, so they compare only between sites with like neighbours, and to about 0.03 electron. A positive imbalance makes Vzz more positive, but uneven p orbitals, which aren't counted, often outweigh it.", "The gradient at Ir is less sure than the known error says.", "At Sr, La, O1, O2 and O3, a coarser mesh of k-points may change the gradient by up to a quarter, or by 0.04 × 10²¹ V/m² where it is small.", "The remaining notes are on the crystal's structure and ground state.", "By the formula's charges, its Ir has four 5d electrons, and in an octahedron spin–orbit coupling usually leaves such an ion with no moment (J = 0). So the real crystal may well have no moments on Ir, and no order of them. In our tests K₂OsBr₆ and Ba₂YIrO₆ kept their moments even with the coupling, though both are really non-magnetic (Warzanowski et al., doi:10.1103/PhysRevB.108.125120, 2023; and Hammerath et al., arXiv:1707.06027, 2017)."]}, "run_times": {"this_property": ["r²SCAN single point with electric field gradients (20 atoms, 640 k-points, spin-polarised): 2.2 min on 16 vCPUs (Intel Xeon).", "r²SCAN single point with electric field gradients on a coarser k-mesh as a check (20 atoms, 288 k-points, spin-polarised): 59 s on 16 vCPUs (Intel Xeon).", "r²SCAN single point (20 atoms, 480 k-points, spin-polarised): 1.9 min on 16 vCPUs (AMD EPYC).", "Together these used 81 vCPU-minutes."]}}